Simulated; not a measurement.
{"formula": "Ni2CoSe4", "space_group": "C2/m", "property": "magnetic ground state among collinear orders", "method": {"name": "r²SCAN", "program": "dft", "known_error": "On metals of V to Ni other than oxides and halides in our tests, it told rightly whether a magnet has a net moment or is an antiferromagnet in 82 of 96, made strong magnets' net moments 14% too large on average, and gave moments to 13 of 22 that have no magnetic order. Its competing phases and elements may have used one too. Put on one zero, their energies agreed within 0.13 meV per atom in nine of ten, but about one magnetic run in fifty ended in another state."}, "notes": ["The moments are spins alone, and a site's is that within a sphere whose radius is about 0.4 of its atom's shortest bond.", "Without a U, r²SCAN can turn an insulating sulfide or selenide with moments into a metal, as r²SCAN did GaV₄S₈ in our tests, though most such metals had no gap in HSE06 either.", "r²SCAN can give a metal moments that are too large, or that the real one lacks, and can choose the wrong order."], "caution": "Some of these results are doubtful; see the notes after them.", "structure": {"cell": {"a": 11.957, "b": 3.628, "c": 6.164, "beta": 119.15}, "sites": [["Ni", "4i", 0.2649, 0, 0.285], ["Co", "2a", 0, 0, 0], ["Se", "4i", 0.117, 0, 0.4489], ["Se", "4i", 0.3681, 0, 0.0246]], "relaxed_in": "r²SCAN", "starting_structure": "a calculated one from the Materials Cloud three-dimensional crystals database, as copied in the data set Massive Atomic Diversity"}, "values": {"magnetic_order": "antiferromagnetic", "kind_of_order_is_decided_in_this_method": true, "net_moment_μB_per_formula_unit": 0.0, "site_moments_μB": {"Ni": [0.79, -0.79], "Co": [1.05, -1.05]}, "list_of_orders": [{"order": "the ground state's order (spins opposed in all of the Co–Ni pairs at 2.74 Å, half of the Ni–Ni pairs at 3.39 Å, half at 3.78 Å, none of the Co–Ni pairs at 4.55 Å and all of the Ni–Ni pairs at 5.03 Å)", "energy_meV_per_magnetic_atom": -9.7}, {"order": "Co opposed to Ni (spins opposed in all of the Co–Ni pairs at 2.74 Å, none of the Ni–Ni pairs at 3.39 Å, none at 3.78 Å, all of the Co–Ni pairs at 4.55 Å and none of the Ni–Ni pairs at 5.03 Å) (1.5 μB on Co)", "energy_meV_per_magnetic_atom": 0}, {"order": "spins opposed in all of the Co–Ni pairs at 2.74 Å, none of the Ni–Ni pairs at 3.39 Å, all at 3.78 Å, all of the Co–Ni pairs at 4.55 Å and all of the Ni–Ni pairs at 5.03 Å (0.6 μB on Ni and 1.3 μB on Co)", "energy_meV_per_magnetic_atom": 8.6}]}, "ground_state": {"method": "r²SCAN", "program": "dft", "energy_above_hull_meV_per_atom": 69}, "notes_on_the_results": {"notes": ["By their coarse meshes of k-points, the list's energies can be several meV off.", "The crystal lies 69 meV per atom above another structure of this formula, one built by analogy with a form of Ni₂CoS₄, in space group Imma.", "Spins are opposed in all of the Co–Ni pairs at 2.77 Å and in half of the Ni–Ni pairs at 3.37 Å. The spins form alternating (110) layers, 0.9 to 1.6 Å apart.", "This is the lowest state found from 18 collinear starts. The list's distances and energies, per Ni or Co atom, are from rougher runs with fewer k-points, on the structure relaxed from parallel spins. With the two compared states relaxed and with the full k-points, this state lies 16.0 meV per Ni or Co atom below the state that parallel spins led to. Some spins of a parallel start turned over by themselves, so there is no relaxed parallel state to compare with. The list leaves out further states, from +11.6 up.", "In its magnetic order, a distortion strains the crystal by up to 0.4%, which is averaged out in the structure that is given."]}}